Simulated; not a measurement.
{"formula": "K3InI4", "space_group": "Cmmm", "property": "spin–orbit splittings at the band edges", "method": {"name": "r²SCAN with spin–orbit coupling", "program": "dft", "known_error": "In our tests on 11 semiconductors with no atom heavier than tellurium, r²SCAN's split-off energies were typically 5% under the measured ones (in Carrier and Wei, arXiv:cond-mat/0403409), while its gaps are usually too narrow, and its spin splittings have had only one test against measurement (Sakano et al., arXiv:1205.3005)."}, "notes": ["The bands, and so the gap, were made self-consistent with spin–orbit coupling, with no atom moved.", "The crystal has an inversion, which with time reversal keeps every level twofold, so no band's spins are split.", "Coordinates of k are in the reciprocal axes of the conventional cell.", "The remaining notes are on the crystal's structure and ground state.", "The gap of a halide in r²SCAN+rVV10 is typically 25 to 35% too narrow, by our tests."], "structure": {"cell": {"a": 9.897, "b": 13.978, "c": 4.935}, "sites": [["K", "2a", 0, 0, 0], ["K", "4f", 0.25, 0.25, 0.5], ["In", "2b", 0.5, 0, 0], ["I", "4h", 0.2506, 0, 0.5], ["I", "4i", 0, 0.2505, 0]], "relaxed_in": "r²SCAN+rVV10", "starting_structure": "a calculated one from the Alexandria database"}, "values": {"r²SCAN_gap_without_the_coupling_eV": 3.29, "r²SCAN_gap_with_the_coupling_eV": 3.2, "valence_top_at": "near k = (0.63, 0, 0)", "conduction_bottom_at": "zone-boundary point k = (0.5, 0.5, 0)", "valence_spin_splitting_meV": 0, "valence_spin_splitting_coefficient_α_eV_Å": 0, "conduction_spin_splitting_meV": 0, "conduction_spin_splitting_coefficient_α_eV_Å": 0}, "ground_state": {"method": "r²SCAN+rVV10", "program": "dft", "energy_above_hull_meV_per_atom": 21, "magnetic_order": "none"}, "notes_on_the_results": {"notes": ["Without the coupling, neither edge is a threefold level that lies clear of the other bands, so no split-off energy is given."]}, "run_times": {"this_property": ["r²SCAN single point, 2 runs (8 atoms): 8 s (32 k-points) and 13 s (120 k-points) on 4 vCPUs (Intel Xeon).", "r²SCAN single point with band energies, 3 runs (8 atoms, 32 k-points): from 11 s (bands at 10 k-points) to 19 s (bands at 47 k-points) on 4 vCPUs (Intel Xeon), summing to 44 s.", "r²SCAN+SOC single point with band energies (8 atoms, 32 k-points, with a search for the band edges over many further k-points): 10 s on 16 vCPUs (AMD EPYC).", "Together these used 7.0 vCPU-minutes."]}}